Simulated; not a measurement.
{"formula": "Cu2CdSnTeSe3", "space_group": "Cm", "property": "surface energy and work function", "of": {"face": "(0 0 1)", "terminations": ["half a plane of Cu, with 2 Se at 1.21 Å beneath it as cut", "half a plane of Cu, with TeSe at 1.33 Å beneath it as cut"]}, "method": {"name": "r²SCAN+rVV10 on a slab", "program": "dft", "known_error": "In our r²SCAN tests, work functions were 0.2 eV too low on average and up to 0.7 (37 faces of 16 crystals), and five elements' mean surface energies within 21% of measurement; compounds' are untested."}, "notes": ["The surface stress is rough: in our test on one face of a metal, it went from 0.8 to 1.9 N/m with the mesh and the thickness.", "The cut leaves half of one plane on each side, and a face that ends in a whole plane can have very different values.", "The cut breaks 8.6 Cu–Se (2.40 to 2.42 Å) and 2.9 Cu–Te (2.55 Å) bonds per nm², for the two new faces together.", "The slab's two sides differ, so its energy and stress are their means, and any pair of numbers is in the order of the terminations.", "The slab is bare and stoichiometric. A learned potential (PET-OMat) chose its cut and starting positions, from which r²SCAN+rVV10 relaxed it, with its middle held. A reconstruction may have been missed, and no other thickness was tried.", "The values leave out spin–orbit coupling.", "The remaining notes are on the crystal's structure and ground state.", "r²SCAN+rVV10 puts Cu's and Ag's filled d levels too high, so such a compound's gap is typically 0.6 to 1.1 eV too narrow, and can close."], "caution": "Some of these results are doubtful; see the notes after them.", "structure": {"cell": {"a": 8.385, "b": 8.365, "c": 7.141, "beta": 125.45}, "sites": [["Cu", "4b", 0, 0.237, 0], ["Cd", "2a", 0.4948, 0, 0.4763], ["Sn", "2a", 0.98, 0, 0.4839], ["Te", "2a", 0.383, 0, 0.777], ["Se", "2a", 0.8825, 0, 0.7668], ["Se", "4b", 0.352, 0.257, 0.2074]], "relaxed_in": "r²SCAN+rVV10", "starting_structure": "a calculated one from the Open Quantum Materials Database", "slab": {"atoms": 24, "thickness_A": 17.5, "surface_cell": {"a": 5.92, "b": 5.92, "gamma": 90.1}}}, "values": {"mean_surface_energy_J_per_m2": 0.4, "work_function_eV": null, "mean_tensile_surface_stress_averaged_over_directions_N_per_m": 0.2, "outer_atoms_move_out_from_slab_middle_A": [{"Cu": -1.18}, {"Cu": -1.28}]}, "ground_state": {"method": "r²SCAN+rVV10", "program": "dft", "energy_above_hull_meV_per_atom": 21, "magnetic_order": "none"}, "notes_on_the_results": {"notes": ["The crystal has next to no gap, but the slab has one of 0.44 eV, and its Fermi level is taken at the middle of that. So its levels are unreliable, and aren't given as values.", "Relaxing moves Cu atoms by up to 1.3 Å, so the values are of a face that has rearranged, and may no longer end as it was cut.", "The atoms of so soft a crystal can stay where the learned potential left them, with forces under the limit, so the outer atoms' moves are unsure."]}, "run_times": {"this_property": ["The learned potential PET-OMat, first guess at the structure, which DFT may not use (8 atoms): 7 s on 4 vCPUs (Intel Xeon).", "The learned potential PET-OMat, screening and relaxations of candidate slabs, 3 runs (at most 112 atoms): from 38 s (1 face) to 2.3 min (13 faces) on 16 vCPUs (Intel Xeon), summing to 4.0 min.", "r²SCAN+rVV10 relaxation in a fixed cell, 5 runs (cell with vacuum): from 82 s (24 atoms, 36 k-points, 5 steps) to 7.5 min (48 atoms, 24 k-points, 10 steps) on 16 vCPUs (AMD EPYC), summing to 18 min.", "r²SCAN+rVV10 single point, 9 runs: from 48 s (8 atoms, 1,200 k-points) to 3.2 min (16 atoms, 650 k-points) on 16 vCPUs (AMD EPYC), summing to 18 min.", "r²SCAN+rVV10 single point with band energies, 2 runs (cell with vacuum): 3.0 min (24 atoms, 100 k-points, bands at 38 k-points) and 4.7 min (48 atoms, 40 k-points, bands at 17 k-points) on 16 vCPUs (AMD EPYC).", "Together these used 13 vCPU-hours.", "These runs were for 5 cuts of its faces together."]}}